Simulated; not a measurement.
{"formula": "Ba6Ge25", "space_group": "P4_132", "property": "sound speeds, the Debye temperature, and rough estimates of the thermal conductivity", "method": {"name": "Christoffel's equation for sound, starting from the crystal as relaxed in r²SCAN+D4", "program": "dft", "in_general": "The elastic constants, from strained cells in the ground state's own method, give the speeds and the Debye temperature. Cahill's model gives the conductivity of a glass, and Slack's formula a rough one for the crystal, with no scattering calculated and the anharmonicity guessed from Poisson's ratio. In our test on 51 measured crystals, with r²SCAN's elastic constants, Slack's was typically off by a factor of 2.6, either way. The ground state's own program gives the stresses. Our own scripts fit the elastic constants to them, and apply the published formulas."}, "values": {"longitudinal_sound_speed_of_a_polycrystal_in_km/s": null, "shear_sound_speed_of_a_polycrystal_in_km/s": null, "Debye_mean_of_the_sound_speeds_in_km/s": null, "highest_sound_speed_in_any_direction_in_km/s": null, "lowest_sound_speed_in_any_direction_in_km/s": null, "acoustic_impedance_of_a_polycrystal_in_MRayl": null, "Debye_temperature_from_the_elastic_constants_in_K": null, "least_lattice_thermal_conductivity_at_300_K_by_Cahill's_model_in_W/(m_K)": null, "lattice_thermal_conductivity_at_300_K_by_Slack's_formula_in_W/(m_K)": null}, "structure": {"cell": {"a": 14.604}, "sites": [["Ba", "4a", 0.375, 0.375, 0.375], ["Ba", "8c", 0.0587, 0.0587, 0.0587], ["Ba", "12d", 0.125, 0.1891, 0.4391], ["Ge", "8c", 0.2151, 0.2151, 0.2151], ["Ge", "8c", 0.8256, 0.8256, 0.8256], ["Ge", "12d", 0.125, 0.8298, 0.0798], ["Ge", "24e", -0.0016, 0.2943, 0.0419], ["Ge", "24e", 0.0107, 0.3744, 0.3161], ["Ge", "24e", 0.0833, 0.584, 0.6466]], "relaxed_in": "r²SCAN+D4", "starting_structure": "a measured one from the Crystallography Open Database"}, "notes_on_the_results": {"notes": ["Sound, from the elastic constants by the DFT code's r²SCAN+D4: not settled. By the program dftd4, D4's coefficients change steeply with the strain, as they do at a step in that term, so the stresses give no reliable elastic constants."]}, "run_times": {"this_calculation": ["r²SCAN+D4 relaxation in a fixed cell for the elastic constants, 2 runs (124 atoms, 5×5×5 k-mesh): 3.0 h (13 steps) and 6.4 h (24 steps) on 32 vCPUs (AMD EPYC).", "r²SCAN+D4 relaxation in a fixed cell for the elastic constants (124 atoms, 5×5×5 k-mesh, 6 steps): 3.8 h on 16 vCPUs (Intel Xeon).", "r²SCAN+D4 single point for the elastic constants (124 atoms, 5×5×5 k-mesh): 52 min on 16 vCPUs (AMD EPYC).", "dftd4, D4 dispersion coefficients under strain (124 atoms): 3 s on 4 vCPUs (AMD EPYC).", "Together these used 375 vCPU-hours."]}}